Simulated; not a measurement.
{"formula": "Na4SnCl6", "space_group": "Cmcm", "property": "electric field gradients and quadrupole couplings", "method": {"name": "r²SCAN", "program": "dft", "known_error": "In our tests on 74 crystals, 83 quadrupole couplings of various elements lay typically 10% from the measured ones, and within 25% four times in five, though small ones can be far off."}, "notes": ["The gradients are for atoms at rest. Vzz is the tensor's principal value of largest size. A coupling is the size of eQVzz/h, for the isotope's tabulated quadrupole moment Q (Stone, IAEA, INDC(NDS)-0833, 2021). A site's number counts its element's sites in the structure's order.", "Spin–orbit coupling is left out, which can move the gradients at and beside Sn. In our tests it moved some heavy elements' by next to nothing, and Bi's in Bi₂Se₃ by over half.", "The remaining notes are on the crystal's structure and ground state.", "The gap of a halide in r²SCAN is typically 25 to 35% too narrow, by our tests.", "With spin–orbit coupling a gap in r²SCAN is usually too narrow, so it needn't be nearer the real one than the gap without."], "structure": {"cell": {"a": 3.949, "b": 13.071, "c": 20.038}, "sites": [["Na", "8f", 0, 0.0947, 0.1253], ["Na", "8f", 0, 0.3604, 0.04], ["Sn", "4c", 0, 0.8441, 0.25], ["Cl", "4a", 0, 0, 0], ["Cl", "4c", 0, 0.19, 0.25], ["Cl", "8f", 0, 0.2709, 0.5872], ["Cl", "8f", 0, 0.45, 0.1643]], "relaxed_in": "r²SCAN", "starting_structure": "a calculated one from the Alexandria database"}, "values": {"sites": {"Na1": {"Vzz_1e21_V_per_m2": 0.125, "asymmetry": 0.43, "isotope": "23Na", "quadrupole_coupling_size_MHz": 0.313, "highest_NQR_line_MHz": 0.161}, "Na2": {"Vzz_1e21_V_per_m2": -0.094, "asymmetry": 0.48, "isotope": "23Na", "quadrupole_coupling_size_MHz": 0.235, "highest_NQR_line_MHz": 0.122}, "Sn": {"Vzz_1e21_V_per_m2": 6.81, "asymmetry": 0.59}, "Cl1": {"Vzz_1e21_V_per_m2": 0.47, "asymmetry": 0.56, "Vzz_axis": "at 29° to its shortest bond (to Na)", "isotope": "35Cl", "quadrupole_coupling_size_MHz": 0.926, "highest_NQR_line_MHz": 0.486}, "Cl2": {"Vzz_1e21_V_per_m2": -5.06, "asymmetry": 0.21, "Vzz_axis": "along c", "isotope": "35Cl", "quadrupole_coupling_size_MHz": 10.0, "highest_NQR_line_MHz": 5.04}, "Cl3": {"Vzz_1e21_V_per_m2": 0.67, "asymmetry": 0.12, "Vzz_axis": "at 79° to its shortest bond (to Na)", "isotope": "35Cl", "quadrupole_coupling_size_MHz": 1.32, "highest_NQR_line_MHz": 0.661}, "Cl4": {"Vzz_1e21_V_per_m2": -5.87, "asymmetry": 0.04, "Vzz_axis": "at 19° to its shortest bond (to Na)", "isotope": "35Cl", "quadrupole_coupling_size_MHz": 11.6, "highest_NQR_line_MHz": 5.8}}}, "ground_state": {"method": "r²SCAN", "program": "dft", "energy_above_hull_meV_per_atom": 25, "magnetic_order": "none"}, "notes_on_the_results": {"notes": ["By Löwdin's projections, Cl2's p orbital along the axis of Vzz holds 1.92 electrons, and the two across it 1.80 each on average; Cl3's p orbital along the axis of Vzz holds 1.91 electrons, and the two across it 1.93 each on average; Cl4's p orbital along the axis of Vzz holds 1.94 electrons, and the two across it 1.83 each on average. These counts move charge from anions to cations, so they compare only between sites with like neighbours, and to about 0.03 electron. In our tests an imbalance of under 0.2 electron followed the gradient poorly."]}, "run_times": {"this_property": ["r²SCAN single point with electric field gradients (22 atoms, 80 k-points): 26 s on 16 vCPUs (Intel Xeon).", "r²SCAN single point (22 atoms, 80 k-points): 13 s on 16 vCPUs (Intel Xeon).", "Together these used 10 vCPU-minutes."]}}